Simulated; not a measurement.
{"material": "amorphous Ta₅₆La₂₅Hf₁₉ oxide", "family": "amorphous high-κ oxides", "design": {"base": "Ta", "second": "La", "second_percent": 25, "third": "Hf", "third_percent": 19, "fourth": null, "fourth_percent": 0, "nitrogen": 0}, "nominal_atomic_percent": {"Hf": 6.02, "La": 7.92, "O": 68.3, "Ta": 17.75}, "method": "One cell of this glass, which learned potentials quenched from the melt and DFT then relaxed. One cell's values scatter about the glass's. Springs kept the hot anions from pairing. So fast a quench leaves more disorder than a real glass has, and the composition may really crystallise or unmix. VASP then calculated the cells in r²SCAN+rVV10 at one k-point, without spin. A cell counts as relaxed if no force is over 0.15 eV/Å. A learned potential proposes how the ions follow a strain or a field, and directions in which it slides are pinned. That can leave one cell's modulus a fifth too high. The moduli are Voigt's averages, an upper bound. Neighbours are counted within 1.32 times the cation's usual distance to its three nearest anions, and their means are over the cations. The mean bond length averages each kind of bond's median. The formation energy is from the elements' crystals and molecules, whose runs had their own cutoff and k-meshes, with no correction. The electrons' responses are plain r²SCAN's. The spectrum is of independent electrons on a finer mesh, with the empty bands raised by HSE06's shift. Tauc's line is fitted where α is 30,000 to 200,000 per cm, and no gap is given where it ends well below the cells' lowest transitions. The index is at 633 nm, from ε∞ in a finite field, with that spectrum's dispersion.", "check_against_measurements": {"summary": "Against measurements on dense films and bulk glasses of oxides and oxynitrides, this method's mean error, and its root-mean-square error in a change, were: density 1% low and 5% (45 cases); Young's modulus 18% low and 21% (29 cases); index 1% high and 3% (34 cases); dielectric constant κ 3% low and 37% (76 cases); Tauc gap 13% low and 23% (31 cases, and 1 with no value). Over amorphous materials of all sorts, they were 1% high and 2% for 50 bond lengths, and 1% high and 13% for 53 coordination numbers. No formation energy or thermal conductivity was compared.", "properties": {"density": {"bar": "met", "least_change_taken_as_resolved": "12%"}, "Young's modulus": {"bar": "missed, with an error in a change of 21% (23% among films), against a bar of 11% and 64% for predicting no change", "least_change_taken_as_resolved": "26%"}, "refractive index": {"bar": "missed, with an error in a change of 4.1% among films, against a bar of 3.5% and 19% for predicting no change", "least_change_taken_as_resolved": "7%"}, "dielectric constant κ": {"bar": "missed, with an error in a change of 37% (45% among films), against a bar of 15% and 90% for predicting no change", "least_change_taken_as_resolved": "57%"}, "Tauc gap": {"bar": "missed, with an error in a change of 23%, against a bar of 9% and 39% for predicting no change", "least_change_taken_as_resolved": "26%"}, "mean bond length": {"bar": "missed, with an error in a change of 2.7% among films, against a bar of 2% and 22% for predicting no change", "least_change_taken_as_resolved": "4%"}, "mean coordination number": {"bar": "missed, with an error in a change of 13% (15% among films), against a bar of 10% and 69% for predicting no change", "least_change_taken_as_resolved": "17%"}}}, "atoms_in_the_cell": {"Hf": 6, "La": 8, "O": 69, "Ta": 18}, "density_g_per_cm3": 7.981, "youngs_modulus_gpa": 120.022, "mean_coordination": 6.5, "mean_bond_length_angstrom": 2.177, "formation_energy_ev_per_atom": -3.386, "static_dielectric_constant": 20.027, "refractive_index": 2.108, "tauc_gap_ev": 4.983, "bulk_modulus_gpa": 106.064, "shear_modulus_gpa": 45.761, "electronic_dielectric_constant": 4.288, "hse06_gap_between_levels_at_gamma_ev": 4.977, "failures": [], "structure_from_the_learned_potential": {"cubic_cell_side_angstrom": 11.131, "positions_angstrom": {"Hf": [[8.163, 8.511, 8.783], [9.087, 10.594, 0.272], [7.494, 3.84, 3.279], [5.078, 10.129, 6.592], [11.121, 6.733, 7.74], [2.844, 0.872, 8.336]], "La": [[2.405, 7.997, 5.28], [8.417, 7.086, 1.713], [4.014, 3.427, 4.736], [3.04, 7.713, 9.357], [7.582, 10.632, 3.674], [4.663, 6.081, 1.55], [1.921, 3.387, 0.827], [10.344, 10.284, 6.886]], "O": [[6.999, 5.984, 11.106], [6.937, 1.619, 8.241], [9.833, 9.637, 4.568], [4.433, 5.016, 6.283], [7.537, 9.839, 1.373], [8.504, 10.617, 9.308], [5.502, 3.613, 2.532], [0.953, 0.736, 7.339], [2.005, 1.222, 10.326], [6.062, 0.45, 11.067], [9.481, 3.696, 4.301], [4.494, 7.975, 7.087], [6.366, 4.514, 8.422], [6.626, 6.602, 5.807], [4.584, 7.94, 0.128], [9.987, 6.741, 3.561], [5.734, 9.208, 4.901], [2.411, 10.122, 9.24], [7.293, 1.85, 2.527], [6.765, 7.028, 8.522], [0.32, 1.024, 4.051], [6.901, 5.807, 3.193], [1.48, 6.095, 4.354], [8.843, 3.078, 7.064], [5.913, 0.697, 5.807], [3.726, 10.323, 0.663], [8.596, 0.707, 5.715], [0.111, 4.701, 7.632], [2.957, 2.16, 6.477], [4.75, 0.046, 8.525], [11.075, 7.972, 5.997], [0.088, 4.65, 2.382], [10.7, 7.062, 1.034], [1.677, 8.581, 0.066], [2.302, 5.98, 1.659], [10.502, 8.644, 8.659], [5.932, 3.058, 10.93], [3.86, 1.793, 1.55], [5.932, 8.127, 2.215], [8.655, 8.472, 6.786], [8.648, 3.907, 9.998], [9.868, 10.595, 2.191], [0.854, 8.476, 3.07], [9.545, 5.886, 6.129], [3.18, 1.01, 4.166], [0.456, 2.905, 5.557], [6.459, 9.277, 10.171], [8.609, 4.245, 1.628], [1.882, 7.176, 7.403], [6.733, 3.208, 5.141], [10.723, 2.232, 1.862], [11.054, 10.242, 10.857], [7.925, 8.194, 3.902], [9.055, 8.51, 10.81], [0.046, 3.61, 10.764], [0.775, 6.708, 9.672], [3.798, 2.649, 8.911], [4.357, 6.681, 3.944], [1.964, 3.212, 3.332], [9.186, 6.522, 9.005], [1.151, 10.229, 5.171], [3.408, 9.447, 3.491], [6.72, 9.84, 7.758], [1.594, 10.97, 1.93], [3.168, 10.756, 6.549], [4.271, 5.751, 8.877], [5.447, 11.055, 2.372], [3.759, 4.523, 11.065], [8.901, 1.421, 0.035]], "Ta": [[10.18, 4.034, 6.278], [4.795, 3.965, 9.618], [1.874, 10.594, 11.03], [5.713, 1.952, 1.361], [9.381, 7.604, 5.152], [3.491, 11.018, 2.656], [0.09, 3.014, 3.492], [5.599, 9.447, 0.746], [0.785, 6.406, 2.677], [11.042, 8.087, 10.604], [6.042, 7.43, 4.198], [7.34, 1.878, 6.378], [6.558, 0.042, 9.233], [1.733, 0.99, 5.566], [9.583, 3.128, 0.388], [5.365, 6.272, 7.274], [7.721, 5.434, 9.509], [0.163, 10.2, 3.373]]}}, "structure_relaxed_by_dft": {"cubic_cell_side_angstrom": 11.083, "positions_angstrom": {"Hf": [[8.121, 8.48, 8.753], [9.039, 10.551, 0.266], [7.458, 3.838, 3.269], [5.047, 10.105, 6.56], [0.003, 6.681, 7.705], [2.82, 0.902, 8.306]], "La": [[2.38, 7.92, 5.248], [8.362, 7.061, 1.7], [3.968, 3.466, 4.705], [3.028, 7.673, 9.317], [7.568, 10.599, 3.689], [4.643, 6.06, 1.541], [1.921, 3.368, 0.781], [10.296, 10.262, 6.88]], "O": [[6.958, 5.94, 11.051], [6.889, 1.658, 8.213], [9.782, 9.582, 4.554], [4.384, 5.011, 6.276], [7.508, 9.778, 1.383], [8.494, 10.583, 9.23], [5.477, 3.604, 2.514], [0.935, 0.754, 7.324], [1.985, 1.228, 10.292], [6.014, 0.422, 11.03], [9.448, 3.698, 4.281], [4.481, 7.963, 7.047], [6.353, 4.483, 8.341], [6.634, 6.571, 5.778], [4.58, 7.906, 0.097], [9.92, 6.678, 3.548], [5.726, 9.183, 4.884], [2.423, 10.085, 9.195], [7.272, 1.842, 2.544], [6.742, 7.003, 8.494], [0.338, 1.011, 4.016], [6.856, 5.791, 3.173], [1.419, 5.993, 4.351], [8.814, 3.082, 7.072], [5.905, 0.706, 5.765], [3.71, 10.267, 0.677], [8.588, 0.735, 5.694], [0.17, 4.659, 7.594], [2.955, 2.166, 6.466], [4.73, 0.081, 8.469], [11.024, 7.937, 5.981], [0.062, 4.59, 2.288], [10.641, 7.005, 1.021], [1.671, 8.535, 0.072], [2.286, 5.961, 1.658], [10.477, 8.6, 8.625], [5.932, 3.024, 10.873], [3.832, 1.777, 1.547], [5.871, 8.104, 2.224], [8.598, 8.445, 6.758], [8.613, 3.876, 9.956], [9.83, 10.52, 2.173], [0.85, 8.402, 3.054], [9.509, 5.855, 6.122], [3.171, 1.03, 4.152], [0.476, 2.877, 5.503], [6.465, 9.25, 10.122], [8.558, 4.243, 1.614], [1.894, 7.121, 7.364], [6.702, 3.244, 5.13], [10.644, 2.162, 1.845], [11.0, 10.204, 10.809], [7.888, 8.163, 3.877], [9.007, 8.478, 10.757], [0.041, 3.54, 10.673], [0.778, 6.651, 9.633], [3.758, 2.657, 8.891], [4.32, 6.624, 3.959], [1.962, 3.216, 3.291], [9.165, 6.499, 8.963], [1.14, 10.174, 5.156], [3.394, 9.415, 3.524], [6.674, 9.798, 7.731], [1.586, 10.895, 1.938], [3.137, 10.723, 6.512], [4.29, 5.745, 8.861], [5.435, 11.023, 2.37], [3.771, 4.509, 11.034], [8.784, 1.416, 0.035]], "Ta": [[10.156, 4.01, 6.254], [4.801, 3.95, 9.575], [1.862, 10.543, 10.981], [5.694, 1.928, 1.366], [9.321, 7.574, 5.141], [3.479, 10.974, 2.653], [0.087, 2.998, 3.455], [5.582, 9.417, 0.741], [0.747, 6.356, 2.662], [10.989, 8.045, 10.552], [6.006, 7.41, 4.176], [7.316, 1.907, 6.356], [6.537, 0.061, 9.184], [1.735, 0.99, 5.545], [9.541, 3.098, 0.401], [5.36, 6.258, 7.238], [7.697, 5.396, 9.45], [0.175, 10.147, 3.363]]}}, "run_times": ["melt and quench on the learned potential PET-MAD-S 1.6 (with VASP's single points, to correct its pressure), 6 runs (101 atoms): 6,299 to 11,665 s each on 4 vCPUs (AMD EPYC, Intel Xeon).", "r²SCAN+rVV10 relaxation in VASP, 6 runs (101 atoms): 749 to 8,163 s each on 16 vCPUs (AMD EPYC, Intel Xeon).", "r²SCAN response to a field in VASP, 3 runs (101 atoms): 2,760 to 6,453 s each on 16 vCPUs (AMD EPYC).", "r²SCAN+rVV10 force constants in VASP, 3 runs (101 atoms): 709 to 1,637 s each on 16 vCPUs (AMD EPYC, Intel Xeon).", "r²SCAN+rVV10 elastic constants in VASP, 5 runs (101 atoms): 1,277 to 2,533 s each on 16 vCPUs (AMD EPYC, Intel Xeon).", "HSE06 levels in VASP, 3 runs (101 atoms): 319 to 704 s each on 16 vCPUs (AMD EPYC).", "r²SCAN optical spectrum in VASP, 3 runs (101 atoms): 948 to 1,279 s each on 16 vCPUs (AMD EPYC, Intel Xeon).", "r²SCAN response to a field in VASP (again, by damped steps, as the Born charges had missed their sum rule) (101 atoms): 4,670 s on 16 vCPUs (AMD EPYC)."]}